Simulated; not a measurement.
{"formula": "FeB", "space_group": "Cmcm", "property": "plasma frequency and Fermi velocity", "method": {"name": "r²SCAN", "program": "The DFT code and BoltzTraP2 26.3.1", "known_error": "In our tests on 28 metals, its plasma frequencies missed the measured ones by 13% in the median and were mostly too high, most of all in the magnets Fe and FeSn, at 1.7 and 2.6 times the measured."}, "notes": ["BoltzTraP2 interpolated the bands from 980 irreducible k-points. The sums over the Fermi surface are at 300 K, without spin–orbit coupling. The plasma frequency is Drude's, unscreened. All electrons are taken to have one mean free path λ, which isn't calculated. Correlations that make electrons heavier are left out.", "These are the figures of the magnetic order that is given, and can change much with that order.", "The remaining notes are on the crystal's structure and ground state.", "r²SCAN can give a metal moments that are too large, or that the real one lacks, and can choose the wrong order."], "values": {"plasma_frequency_eV": 5.44, "rms_fermi_velocity_1e5_m_per_s": 4.46, "resistivity_times_mean_free_path_1e-16_ohm_m2": 8.07, "lowest_plasma_frequency_eV": 4.89, "highest_plasma_frequency_eV": 6.17, "resistivity_times_mean_free_path_along_best_axis_1e-16_ohm_m2": 5.96, "resistivity_times_mean_free_path_along_worst_axis_1e-16_ohm_m2": 10.5, "spin_polarisation_of_current_percent": 11}, "structure": {"cell": {"a": 2.905, "b": 7.593, "c": 2.922}, "sites": [["Fe", "4c", 0, 0.1457, 0.25], ["B", "4c", 0, 0.4336, 0.25]], "relaxed_in": "r²SCAN", "starting_structure": "a calculated one from the Materials Project"}, "ground_state": {"method": "r²SCAN", "program": "dft", "energy_above_hull_meV_per_atom": 0, "magnetic_order": "ferromagnetic"}, "notes_on_the_results": {"notes": ["The plasma frequency is 6.17 eV along c, 5.17 along a and 4.89 along b, with a root mean square of 5.44.", "The resistivity times λ is 5.96 × 10⁻¹⁶ Ω m² along c, 9.24 along a and 10.5 along b, with a harmonic mean of 8.07.", "The mean plasma frequency is 4.06 eV for the majority spin and 3.62 eV for the minority spin, which add in squares. In these sums the two spins have 0.12 and 0.34 states per eV and atom, with root-mean-square velocities of 6.50 and 3.46 × 10⁵ m/s. With one relaxation time, the current's spin polarisation is 11%, in favour of the majority spin."]}, "run_times": {"this_property": ["r²SCAN single point with band energies, 3 runs (4 atoms, 6,912 k-points, spin-polarised): from 15 s (bands at 369 k-points) to 42 s (bands at 320 k-points) on 16 vCPUs, summing to 91 s.", "BoltzTraP2, band interpolation and Boltzmann transport, 2 runs (4 atoms, 6 bands): 13 s (369 irreducible k-points) and 16 s (980 irreducible k-points) on 4 vCPUs (Intel Xeon).", "Together these used 26 vCPU-minutes."]}}